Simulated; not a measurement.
{"title": "HCl breaking the Si–O back bond of (*N)(*O)₂Si(NH₂), on amorphous Si₂N₂O with 1.7 NH₂, 3.4 OH and 3.4 NH per nm², at site 2", "sort": "cleavage of a back bond", "process": "chemical etching, by neutral molecules or atoms in a vacuum, with no ions, light or solvent", "equation": "(*N)(*O)₂Si(NH₂) + HCl(g) → (*N)(*O)SiCl(NH₂) + *OH", "notation": "A star marks an atom that is bound to the rest of the solid, a dot a dangling bond, and (g) one molecule or atom in the gas.", "surface": "amorphous Si₂N₂O with 1.7 NH₂, 3.4 OH and 3.4 NH per nm². The values are those of this slab's site 2 alone, and a glass's other sites can differ widely, even with the same formula.", "molecules": ["HCl, hydrogen chloride"], "series": [{"series": "A molecule breaks one of a surface atom's bonds (the proton's relay: none; the surface: amorphous Si₂N₂O with 1.7 NH₂, 3.4 OH and 3.4 NH per nm²; the site: 2; the bond: to *O (a back bond); the atom's end groups: (NH₂); the atom's bonds to the solid: 3)", "what_changes": "the etchant", "here": "HCl"}, {"series": "A molecule breaks one of a surface atom's bonds (the etchant: HCl; the proton's relay: none; the surface: amorphous Si₂N₂O with 1.7 NH₂, 3.4 OH and 3.4 NH per nm²; the site: 2; the atom's end groups: (NH₂); the atom's bonds to the solid: 3; the kind of bond: one to the solid)", "what_changes": "the bond", "here": "to *O (a back bond)"}, {"series": "A molecule breaks one of a surface atom's bonds (the etchant: HCl; the proton's relay: none; the surface: amorphous Si₂N₂O with 1.7 NH₂, 3.4 OH and 3.4 NH per nm²; the site: 2; the bond: to *O (a back bond); the atom's bonds to the solid: 3)", "what_changes": "the atom's end groups", "here": "(NH₂)"}, {"series": "A molecule breaks one of a surface atom's bonds (the etchant: HCl; the proton's relay: none; the atom's end groups: (NH₂); the atom's bonds to the solid: 3; the kind of bond: one to the solid)", "what_changes": "the surface and its site, and where an atom has unlike bonds the one that breaks", "here": "amorphous Si₂N₂O with 1.7 NH₂, 3.4 OH and 3.4 NH per nm²; site 2; (*N)(*O)₂Si(NH₂); bond to *O (a back bond)"}], "method": {"slab": "The slab was cut from a glass that learned NEP potentials quenched from the melt, and that r²SCAN+rVV10 relaxed to zero stress. Its lower part is held, and the cut bonds there are capped with H. The learned PET-MAD-S 1.6 annealed both the glass and the slab's top, and r²SCAN+rVV10 then chose among several forms. For this record DFT relaxed all but the 43 held atoms of the slab's 115 (Si₃₅N₃₈H₂₄O₁₈), in a periodic cell of 10.92 by 10.79 Å at 90° (1.18 nm²) that is 27.5 Å high. The cell's sides and the held atoms' places were set beforehand, with our DFT code, another plane-wave PAW code.", "dft": "Plane-wave PAW DFT in VASP 6.6.1, with a cutoff of 500 eV, the Γ point alone, Gaussian smearing of 0.01 eV and a dipole correction. Each gas is one molecule in a box, at the same cutoff. The PAW datasets are VASP's Cl_h, H_GW, N_GW_new, O_GW_new and Si, whose projectors are applied in real space on slabs. Structures were converged on r²SCAN+rVV10's own forces, to 0.03 eV/Å unless a doubt says otherwise, by our optimiser, in which a learned potential only chooses the next point. Each energy is then a single point from a fresh start, with its total moment held at a whole number. Where a closed shell on a slab had orbitals that polarise easily, or a narrow gap, a start with opposed moments was tried too, and a triplet if that won, if the gap was narrow or, in r²SCAN+rVV10, if one atom had filled and empty levels close together. A molecule with a small gap was tried at other total moments. Other methods began from r²SCAN+rVV10's moments, and on a slab kept an open shell's total. The lowest state is given, and that search can miss a lower one. The values in HSE06-D3(BJ), rev-vdW-DF2 and RPBE are such single points on r²SCAN+rVV10's structures, and not those methods' own minima or saddles. RPBE has no dispersion term, so can put a state that dispersion binds, as it does a large adsorbed molecule, far too high. Short launches in RPBE start each run, seed its spins, and print the charges of r²SCAN+rVV10's orbitals, which they then hold still. Their energies and forces, of which VASP can warn, aren't used. HSE06's exact exchange is on VASP's coarser grid (PRECFOCK = Fast), which by an estimate puts about 1% of such cases off by 0.02 to 0.05 eV, or over 10% of a small value.", "search": "Paths were searched with the potential PET-MAD (PET-MAD-S 1.6, learned from r²SCAN without spin), with D3(BJ) added. From 2 choices of reacting atoms it relaxed 180 poses with the bonds half made, tried to climb from 12 of them to saddles, and drove the bonds from 16 other starts, and found 18 paths, repeats included. 8 of the lowest paths were then tried in DFT. The record gives one that runs downhill from the gas if there is one, and otherwise the lowest, preferring those without side reactions. Each saddle has a negative curvature in DFT, and was followed down on both sides. A lower path, or another reaction altogether, may exist. Any barrier between the gas and the path's start wasn't searched for in DFT. Beside those counts, a second search from 26 new starts, with another learned potential, offered DFT two further paths. The lowest product was also sought by a second search, from new starts. Adsorbed forms were then sought again, by 226 relaxations on PET-MAD, this time also keeping those in which a proton passes to a base. Some began on the nearby NH₂ groups, which was only tried for hydrogen halides. DFT relaxed 3 of the new forms, which gave the adsorbed complex.", "zero_point_terms": "They are harmonic, from the vibrations of 10 atoms at and around the reacting bonds, with all the others held. DFT's are from central differences of 0.03 Å, which soften the turning of an X–H, so that a free H₂'s or HF's reads up to about 200i cm⁻¹. "}, "known_errors": ["Where 17 saddles from the same search were set against experiments, mostly for small molecules on silicon and metals, r²SCAN+rVV10's energy from the gas was off by 0.38 eV on average (70% of their mean size), and too low in 16. Against seven measured activation energies of eliminations from silanes, halodisilanes and germanes in the gas, r²SCAN+rVV10 with zero-point terms was off by 0.18 eV on average (8%), and missed our mark on the changes between like reactions (0.28 eV off, or about 100% of their mean size). On those molecules ωB97M-V (7%) and CCSD(T) (5%) met our marks. The highest step of one atom's removal didn't predict the measured activation energies of eight whole etches of Si and SiO₂, and missed our mark. Three of those, all by halogens or their atoms, had a stage for which no path to a stable product was found, and the other five were off by 0.8 eV on average (about 80%). These checks, and any counts of repeated searches, are from calculations in our DFT code, another code. The quickest 26 of 28 steps that were searched afresh in both codes had the same sort of outcome, though in one a search found only a part of the path. Their r²SCAN+rVV10 barriers and other energies differed by a mean 0.018 eV (under 2%), and by at most 0.05 eV but for two reaction energies (0.13 and 0.28 eV), whose searches probably found different products. The other 2 weren't compared.", "In a random 44 steps with a whole barrier, a harder search from another seed moved that by a mean 0.04 eV (3%), and lowered no highest saddle by over 0.05 eV, but in two it found only a barrier 0.3 or 0.5 eV (5 or 48%) higher. Of eight with a partial or stray path, it lowered one by 1.05 eV (75% of those barriers' mean). Of 11 with no barrier, it gave a saddle in one. ", "Energies are electronic ones, extrapolated to no smearing, with no zero-point, thermal or entropy terms and no spin–orbit coupling. They hold for this slab and coverage, and the slab's size wasn't varied for this case.", "A lower adsorbed form may still lie nearby. "], "doubts": ["This is one patch of 1.2 nm² of one glass, whose sites differ from each other and from other patches'. Its top has tetrahedra that share an edge, which may be unusually reactive.", "Some of these results are doubtful; see the notes after them."], "reacting_bonds": {"mechanism_searched": "The reacting Si atom gains Cl, and the O atom from which it parts gains H.", "site_and_mechanism": "directly", "bonds_to_form": ["Si84–Cl116", "O74–H117"], "bonds_to_break": ["Cl116–H117", "Si84–O74"]}, "outcome": "One saddle was found on the path.", "values": [{"quantity": "barrier, for a later part of the step"}, {"quantity": "saddle's energy from the gas, for a later part of the step"}, {"quantity": "reverse barrier, for a part of the step"}, {"quantity": "adsorption energy"}, {"quantity": "reaction energy", "definition": "The energy of the path's end less that of the reactants apart. It's negative where the step releases energy. The product is the minimum in which this path ends, and may not be the lowest.", "eV": {"r²SCAN+rVV10": 0.13, "HSE06-D3(BJ)": 0.16, "rev-vdW-DF2": 0.15, "RPBE": 0.69}, "agreement": "The slab's 3 methods with dispersion agree on the sign, and span 0.03 eV, or 23% of r²SCAN+rVV10's value. RPBE, without dispersion, has the same sign as r²SCAN+rVV10.", "zero_point_term_to_add_eV": {"r²SCAN+rVV10": 0.15}}], "notes": ["In the adsorbed complex a proton is already shared or has passed to a base, and no other bond has changed. That is the lowest state found before the highest saddle.", "A separate search over sites and conformers found no product of this equation alone that lies more than 0.05 eV below this path's.", "No rate is given, since the barrier or the vibrations that were calculated don't support one."], "states": {"about": "All of these are r²SCAN+rVV10's, unless a key names another method. An atom's number is its place in the cell, and a bonded neighbour is any atom within about 1.3 times the sum of the covalent radii, which at a saddle can be a mere contact. Energies count from the surface before the step, with any arriving gas far away. An imaginary wavenumber is from DFT's curvature along a direction that the optimiser's model gave, so its size is roughly a lower limit. Stiff vibrations are the harmonic ones above 1300 cm⁻¹, of the atoms around the reacting bonds alone. A slab's gap and edges are those of the whole thin slab at its k-points, surface states and underside included, so they aren't the material's own. Where a molecule has no bound empty level, its LUMO is a state of its box. The dipole is the whole cell's, and is positive where its positive end is on top. Bader's charges are from VASP's smooth valence density, in basins that critic2 found, and in tests lay up to 0.23 e from those of our DFT code (about 6% of Si's, and 10% of H's). ", "in_order": [{"state": "the surface before the step", "is": "a minimum", "lengths_Å": {"Si84–O74": 1.63}, "stiff_vibrations_per_cm": [1572, 3529, 3615], "bonded_neighbours_Å": {"O74": "Si84 1.63, Si60 1.64", "Si84": "O74 1.63, O78 1.64, N113 1.71, N77 1.72"}, "bader_charges_e": {"O74": -1.63, "Si84": 3.18}, "gap_eV": {"r²SCAN+rVV10": 4.44, "HSE06-D3(BJ)": 5.19}, "band_edges_from_the_vacuum_eV": {"r²SCAN+rVV10": {"highest_filled": -5.58, "lowest_empty": -1.15}, "HSE06-D3(BJ)": {"highest_filled": -6.25, "lowest_empty": -1.06}}, "dipole_e_Å": -0.11, "angles_deg": {"Si84–O74–Si60": 126}}, {"state": "the arriving gas", "is": "a molecule of HCl", "lengths_Å": {"Cl116–H117": 1.28}, "stiff_vibrations_per_cm": [2979], "bonded_neighbours_Å": {"Cl116": "H117 1.28", "H117": "Cl116 1.28"}, "bader_charges_e": {"Cl116": -0.3, "H117": 0.3}, "homo_lumo_gap_eV": {"r²SCAN+rVV10": 7.79, "HSE06-D3(BJ)": 8.3}}, {"state": "the adsorbed complex", "is": "a minimum off the path, the lowest that was found before the step's heavy atoms react, which may lie at another site", "lengths_Å": {"Cl116–H117": 1.82, "H117–N106": 1.1, "Cl116–H110": 2.01}, "stiff_vibrations_per_cm": [1580, 2145, 3449, 3594], "bonded_neighbours_Å": {"N106": "H107 1.02, H108 1.03, H117 1.10, Si76 1.80", "H110": "O109 0.99", "Cl116": "none", "H117": "N106 1.10"}, "bader_charges_e": {"N106": -1.59, "H110": 0.68, "Cl116": -0.74, "H117": 0.53, "sum over the atoms from the gas": -0.21}, "gap_eV": {"r²SCAN+rVV10": 4.47, "HSE06-D3(BJ)": 5.27}, "dipole_e_Å": -0.52, "other_bonds_since_the_reactants": "N106–H117 formed"}, {"state": "the path's start", "is": "a minimum", "energy_eV": 0.22, "lengths_Å": {"Si84–Cl116": 2.63, "O74–H117": 0.98, "Cl116–H117": 2.25, "Si84–O74": 1.8}}, {"state": "the saddle", "is": "a saddle", "energy_eV": 0.41, "lengths_Å": {"Si84–Cl116": 2.34, "O74–H117": 0.97, "Cl116–H117": 2.43, "Si84–O74": 1.95}, "angles_deg": {"H117–Cl116–Si84": 64, "O74–Si84–Cl116": 76, "Cl116–H117–O74": 93, "Si84–O74–H117": 115}, "stiff_vibrations_per_cm": [1572, 3432, 3507, 3642], "bonded_neighbours_Å": {"O74": "H117 0.97, Si60 1.72, Si84 1.95", "Si84": "O78 1.64, O74 1.95, N77 1.73, N113 1.77, Cl116 2.34", "Cl116": "Si84 2.34", "H117": "O74 0.97"}, "bader_charges_e": {"O74": -1.54, "Si84": 3.1, "Cl116": -0.76, "H117": 0.69, "sum over the atoms from the gas": -0.07}, "gap_eV": {"r²SCAN+rVV10": 4.51, "HSE06-D3(BJ)": 5.32}, "dipole_e_Å": -0.39}, {"state": "the path's end", "is": "a minimum", "energy_eV": 0.13, "lengths_Å": {"Si84–Cl116": 2.06, "O74–H117": 0.97, "Cl116–H117": 3.41, "Si84–O74": 2.74}, "stiff_vibrations_per_cm": [1572, 3448, 3538, 3682], "bonded_neighbours_Å": {"O74": "H117 0.97, Si60 1.65", "Si84": "O78 1.65, N77 1.70, N113 1.75, Cl116 2.06", "Cl116": "Si84 2.06", "H117": "O74 0.97"}, "bader_charges_e": {"O74": -1.48, "Si84": 3.1, "Cl116": -0.77, "H117": 0.66, "sum over the atoms from the gas": -0.11}, "gap_eV": {"r²SCAN+rVV10": 4.51, "HSE06-D3(BJ)": 5.31}, "dipole_e_Å": -0.35}]}, "structures": {"about": "Positions in Å of the reacting groups and the atoms that hold them, with the vacuum along +z. The minima and saddles are r²SCAN+rVV10's. The slab is periodic in its plane, so two bonded atoms may be printed a cell apart.", "the path's start": "Si60 5.87 0.16 13.37; O74 6.55 1.00 14.77; N77 4.45 2.36 14.66; O78 6.72 3.78 14.89; Si84 5.92 2.51 15.51; N113 5.32 2.56 17.11; Cl116 8.15 2.02 16.82; H117 7.48 0.82 15.03", "the saddle": "Si60 5.84 0.15 13.34; O74 6.57 1.01 14.64; N77 4.47 2.30 14.81; O78 6.89 3.68 14.87; Si84 5.97 2.57 15.64; N113 5.31 3.42 17.05; Cl116 7.50 1.56 17.08; H117 7.51 0.78 14.77", "the path's end": "Si60 5.92 0.14 13.41; O74 6.77 0.82 14.65; N77 4.46 2.44 14.87; O78 7.00 3.66 14.98; Si84 5.72 3.05 15.84; N113 5.13 4.40 16.77; Cl116 6.34 1.82 17.37; H117 7.69 0.93 14.37"}, "notes_on_the_results": {"doubts": ["The path's start lies 1.07 eV above the adsorbed complex. No path up to it was converged, so a higher saddle may lie there.", "At the path's start Cl116–H117 parted already. No saddle was located for that, and one may lie higher."]}, "run_times": ["search for the lowest product with the learned potential PET-MAD and D3(BJ) (117 atoms): 584 s on 16 vCPUs (AMD EPYC).", "search for the step's paths with the learned potential PET-MAD and D3(BJ) (117 atoms): 5,047 s on 16 vCPUs (AMD EPYC).", "starts for a second search with the learned potential PET-MAD and D3(BJ) (117 atoms): 535 s on 8 vCPUs (AMD EPYC).", "searches for saddles and their ends with a learned potential, and not DFT (117 atoms): 150 s on one shared H100.", "single points on a second search's paths with the learned potential PET-MAD and D3(BJ) (117 atoms): 178 s on 4 vCPUs (AMD EPYC).", "r²SCAN+rVV10 relaxation in VASP, with the learned potential PET-MAD choosing the steps, 15 runs (115 to 117 atoms): 227 to 1,041 s each on 32 vCPUs (AMD EPYC, Intel Xeon).", "r²SCAN+rVV10 single point in VASP, after a rough start in RPBE, 15 runs (115 to 117 atoms): 161 to 2,271 s each on 32 vCPUs (AMD EPYC, Intel Xeon).", "r²SCAN+rVV10 relaxation of a molecule in VASP, with the learned potential PET-MAD choosing the steps (2 atoms): 57 s on 8 vCPUs (AMD EPYC).", "r²SCAN+rVV10 single point of a molecule in VASP, after a rough start in RPBE (2 atoms): 91 s on 8 vCPUs (AMD EPYC).", "r²SCAN+rVV10 search for saddles and their ends in VASP, with the learned potential PET-MAD choosing the steps (117 atoms): 8,839 s on 32 vCPUs (AMD EPYC).", "first guesses at the step's saddles with the learned potential PET-MAD and D3(BJ) (117 atoms): 383 s on 16 vCPUs (AMD EPYC).", "relaxations with a learned potential, and not DFT (117 atoms): 45 s on one shared H100.", "checks of the proposed structures with the learned potential PET-MAD and D3(BJ) (117 atoms): 30 s on 8 vCPUs (AMD EPYC).", "rev-vdW-DF2 single point of a molecule in VASP, after a rough start in RPBE (2 atoms): 48 s on 8 vCPUs (AMD EPYC).", "RPBE single point of a molecule in VASP, after a rough start in RPBE (2 atoms): 26 s on 8 vCPUs (AMD EPYC).", "HSE06-D3(BJ) single point of a molecule in VASP, after a rough start in RPBE (2 atoms): 37 s on 8 vCPUs (AMD EPYC).", "rev-vdW-DF2 single point in VASP, after a rough start in RPBE, 5 runs (115 to 117 atoms): 114 to 217 s each on 16 vCPUs (AMD EPYC, Intel Xeon).", "RPBE single point in VASP, after a rough start in RPBE, 5 runs (115 to 117 atoms): 98 to 193 s each on 16 vCPUs (AMD EPYC).", "HSE06-D3(BJ) single point in VASP, after a rough start in RPBE, 5 runs (115 to 117 atoms): 223 to 301 s each on 32 vCPUs (AMD EPYC, Intel Xeon).", "r²SCAN+rVV10 force constants by finite differences in VASP, 5 runs (115 to 117 atoms): 2,716 to 5,237 s each on 32 vCPUs (AMD EPYC, Intel Xeon).", "r²SCAN+rVV10 force constants by finite differences in VASP (2 atoms): 359 s on 8 vCPUs (AMD EPYC).", "search for adsorbed complexes with the learned potential PET-MAD and D3(BJ), 2 runs (117 atoms): 809 to 825 s each on 16 vCPUs (AMD EPYC)."]}